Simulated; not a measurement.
{"molecule": "Ni(allyl)(hfac)", "what": "The cross section and rate for the ionisation of (allyl)(hexafluoroacetylacetonato)nickel by electrons, with its polarisability, in the gas", "formula": "C8H6F6NiO2", "ligands": {"allyl": "allyl", "hfac": "hexafluoroacetylacetonato"}, "about": "Each species is calculated as one molecule in vacuum, in its lowest form found. Molecules are chosen to fill series, and some have never been made.", "series": ["The ions of Ni(allyl)X, in the gas"], "method": {"structure": "The lowest form found of the neutral, a singlet, from starts that the learned potential OrbMol-v2 proposed. It was relaxed in ωB97X-D3(BJ), in PySCF.", "cross_section": "The binary-encounter-Bethe (BEB) model of Kim and Rudd (Phys. Rev. A 50, 3954), a formula with no fitted constant, on the binding and kinetic energies of Hartree–Fock orbitals from PySCF 2.15.1. Those are in def2-TZVP. The level with the largest share (58%) of the orbital that ωB97X-D3(BJ)'s ion lacks is moved to ωB97M-V's vertical ionisation energy, as is any that lies above that, and the others keep Hartree–Fock's energies, which are often too deep. The rates depend strongly on those levels, so they're rougher than the peak. It's the total over all the ions that a collision gives, but leaves out excitation followed by autoionisation. Orbitals of like energies are listed together. Atoms beyond Ne have that basis uncontracted, and SBKJC core potentials, after Huo and Kim (Chem. Phys. Lett. 319, 576). Ionisation from those cores is left out.", "on_G₀W₀'s_levels": "The same sum, on ωB97X-D3(BJ)'s orbitals in that basis, with their binding energies from PySCF's G₀W₀ (density-fitted, by analytic continuation), and with no level moved. Each estimates a band of the photoelectron spectrum, without spin–orbit coupling, though beyond about 20 eV a real band often breaks up into satellites. Levels that DFT puts deeper than 40 eV only keep DFT's energies, and are marked so. A level's make-up is Löwdin's, in the free atoms' orbitals.", "dipole_and_polarisability": "ωB97M-V without its VV10 term, in PySCF, with all electrons in x2c-TZVPPall and diffuse functions. The polarisability is the electronic part alone, from the dipole in small static fields."}, "checks_against_measurements": ["On 1 measured peak cross section of a transition metal's compound, BEB on Hartree–Fock's levels is off by 0.30 Å² (2.0%), but that is too few to judge. BEB on G₀W₀'s levels is off by 9.7%.", "The rates, and the cross sections away from the peak, aren't checked.", "On 23 measured first photoelectron bands of transition metals' compounds (mostly closed shells), G₀W₀ is off by a mean of 0.25 eV (2.6%) and at most 0.7 eV, which passes the limit of 5% that was set beforehand. Their deeper levels aren't checked.", "On 16 measured polarisabilities (of hydrides, halides, three metallocenes and OsO4), ωB97M-V is off by a mean of 0.31 Å³ (3.6%), which passes the limit of 6% that was set beforehand, as do its trends. It had no case like this one, so this counts as unchecked."], "doubts": ["Some of these results are doubtful; see the notes after them."], "vertical_ionisation_energy_eV": {"ωB97M-V": 8.2, "PBE0-D3(BJ)": 8.1, "r²SCAN-D4": 8.19, "B2GP-PLYP-D3(BJ)": 8.91}, "Hartree–Fock_orbitals_[binding_eV,kinetic_eV,electrons]": [[9.3, 51.9, 2], [10.5, 43.3, 2], [12.6, 35.1, 2], [13.4, 69.2, 2], [13.7, 134.0, 2, "moved to the ionisation energy"], [14.4, 64.2, 2], [14.4, 77.6, 2], [14.8, 125.9, 2], [15.0, 169.4, 2], [15.8, 142.1, 2], [16.0, 53.8, 2], [16.6, 111.9, 2], [17.0, 115.1, 2], [17.1, 98.6, 2], [17.2, 82.5, 2], [17.3, 71.2, 2], [18.1, 94.6, 4], [18.5, 89.5, 6], [18.6, 75.3, 4], [19.2, 72.7, 2], [19.2, 100.1, 2], [19.8, 84.2, 6], [20.1, 73.4, 2], [21.0, 49.2, 2], [21.4, 66.8, 2], [21.5, 53.8, 2], [22.8, 74.9, 8], [23.9, 60.7, 2], [25.0, 67.3, 2], [25.2, 39.7, 2], [27.3, 68.6, 2], [28.5, 64.1, 2], [30.2, 45.4, 4], [39.1, 71.0, 4], [44.9, 105.1, 8], [47.5, 91.1, 4], [88.2, 126.3, 6], [134.2, 66.5, 2], [307.3, 435.9, 12], [313.8, 436.5, 4], [560.6, 794.4, 4], [717.1, 1013.4, 12]], "BEB_cross_section_Å²": {"10 eV": 0.201, "12 eV": 0.728, "15 eV": 1.8, "20 eV": 4.55, "30 eV": 11.3, "50 eV": 19.2, "70 eV": 22.5, "100 eV": 23.9, "200 eV": 21.7, "500 eV": 14.3, "1000 eV": 9.12}, "its_peak": {"eV": 108, "Å²": 24.0}, "BEB_rate_coefficient_for_Maxwellian_electrons_m³_per_s": {"kT = 2 eV": {"value": 3.8e-16, "with_the_methods'_highest_and_lowest_ionisation_energies": [3.3e-16, 3.9e-16]}, "kT = 3 eV": {"value": 2.8e-15, "with_the_methods'_highest_and_lowest_ionisation_energies": [2.6e-15, 2.9e-15]}, "kT = 5 eV": {"value": 1.9e-14, "with_the_methods'_highest_and_lowest_ionisation_energies": [1.8e-14, 1.9e-14]}, "kT = 10 eV": {"value": 1.2e-13, "with_the_methods'_highest_and_lowest_ionisation_energies": [1.1e-13, 1.2e-13]}}, "on_G₀W₀'s_levels": {"G₀W₀_levels_[binding_eV,kinetic_eV,electrons,make-up]": [[8.6, 203.1, 2, "83% Ni 3d"], [8.8, 220.4, 2, "90% Ni 3d"], [9.0, 109.1, 2, "36% C 2p, 30% O 2p"], [9.5, 80.8, 2, "52% C 2p, 23% O 2p"], [9.6, 161.6, 2, "64% Ni 3d, 25% C 2p"], [9.6, 214.8, 2, "82% Ni 3d"], [11.5, 89.0, 2, "34% O 2p, 31% C 2p"], [12.0, 48.3, 2, "55% C 2p, 27% O 2p"], [12.5, 64.1, 2, "38% C 2p, 29% O 2p"], [13.9, 36.9, 2, "62% C 2p, 30% H 1s"], [13.9, 66.6, 2, "53% O 2p, 22% C 2p"], [14.3, 48.6, 2, "49% C 2p, 26% H 1s"], [14.7, 76.8, 2, "51% F 2p, 26% O 2p"], [14.8, 66.7, 2, "45% F 2p, 30% C 2p"], [15.1, 79.9, 2, "67% F 2p"], [15.4, 95.7, 4, "98% F 2p"], [15.6, 49.0, 2, "51% C 2p, 22% F 2p"], [15.8, 70.2, 4, "58% F 2p, 24% C 2p"], [15.9, 88.5, 4, "88% F 2p"], [16.5, 70.4, 2, "63% F 2p"], [16.9, 75.4, 4, "77% F 2p"], [16.9, 82.0, 4, "88% F 2p"], [17.1, 34.4, 2, "60% C 2p, 26% H 1s"], [17.1, 64.9, 2, "45% O 2p, 28% C 2p"], [18.2, 56.5, 2, "36% O 2p, 20% C 2p"], [18.4, 63.9, 2, "37% F 2p, 35% C 2p"], [19.4, 36.4, 2, "35% C 2p, 30% H 1s"], [20.4, 75.9, 8, "71% F 2p"], [20.9, 60.4, 2, "43% F 2p, 38% C 2p"], [22.0, 71.0, 2, "47% F 2p, 24% C 2p"], [22.4, 40.6, 2, "49% C 2s, 24% C 2p"], [23.7, 70.7, 2, "35% F 2p, 22% C 2s"], [24.6, 65.3, 2, "29% C 2p, 26% C 2s"], [25.5, 51.2, 2, "48% C 2s, 31% C 2p"], [26.2, 41.1, 2, "66% C 2s"], [32.6, 71.9, 4, "56% O 2s"], [38.2, 105.4, 8, "82% F 2s"], [41.0, 89.4, 4, "68% F 2s, 21% C 2s"], [73.9, 125.5, 6, "99% Ni 3p", "DFT's"], [114.8, 66.0, 2, "98% Ni 3s", "DFT's"], [281.3, 435.4, 12, "99% C 1s", "DFT's"], [286.8, 435.9, 4, "100% C 1s", "DFT's"], [524.0, 793.8, 4, "100% O 1s", "DFT's"], [675.0, 1012.8, 12, "100% F 1s", "DFT's"]], "BEB_cross_section_Å²": {"10 eV": 0.236, "12 eV": 0.895, "15 eV": 2.39, "20 eV": 6.84, "30 eV": 15.6, "50 eV": 24.8, "70 eV": 28.3, "100 eV": 29.6, "200 eV": 26.4, "500 eV": 17.2, "1000 eV": 10.9}, "its_peak": {"eV": 102, "Å²": 29.6}, "BEB_rate_coefficient_for_Maxwellian_electrons_m³_per_s": {"kT = 2 eV": 4.9e-16, "kT = 3 eV": 3.9e-15, "kT = 5 eV": 2.7e-14, "kT = 10 eV": 1.6e-13}, "agreement": "Its first level, at 8.63 eV, is 5% above ωB97M-V's vertical ionisation energy without its spin–orbit shift. Its peak is 24% above that on Hartree–Fock's levels, and its rate at kT = 3 eV is 37% above theirs."}, "in_ωB97M-V": {"dipole_moment_D": 2.87, "mean_polarisability_Å³": 20.1}, "atoms_in_ωB97X-D3(BJ)_Å": "Ni 0.000 0.000 0.000; C -1.442 0.814 1.096; C -1.824 -0.463 0.645; C -0.925 -1.519 0.884; H -0.920 0.926 2.054; H -1.959 1.704 0.727; H -2.583 -0.560 -0.140; H -0.366 -1.562 1.827; H -1.034 -2.466 0.349; F 3.854 -2.330 -1.020; C 3.239 -1.703 -2.037; F 2.541 -2.616 -2.728; F 4.188 -1.209 -2.849; C 2.299 -0.607 -1.487; O 1.334 -1.070 -0.829; C 2.603 0.735 -1.745; C 1.795 1.761 -1.240; C 2.186 3.228 -1.524; F 3.293 3.332 -2.278; F 1.190 3.858 -2.166; F 2.413 3.875 -0.369; O 0.747 1.656 -0.554; H 3.481 0.984 -2.335", "notes_on_the_results": {"doubts": ["The double hybrid lies 0.71 eV outside the other functionals' range for the vertical ionisation energy. Either side may be wrong, as where one determinant describes a species badly.", "In the reference determinant of B2GP-PLYP-D3(BJ), Ni(allyl)(hfac)⁺ at the neutral's structure is a mixture of spins (⟨S²⟩ is 1.39, against 0.75 for a pure doublet), which makes B2GP-PLYP-D3(BJ) less sure."]}, "run_times": ["ωB97X-D3(BJ) relaxations of a neutral species, with its vibrations, and its single points in four functionals and with spin–orbit coupling, and its ions at that structure, its Hartree–Fock orbitals and its dipole in small fields, in PySCF (23 atoms): 3,969 s on 16 vCPUs (Intel Xeon).", "ωB97X-D3(BJ) single points of a neutral and its cation, with the neutral's Hartree–Fock orbitals and G0W0 levels, in PySCF (23 atoms): 650 s on 32 vCPUs (AMD EPYC)."]}